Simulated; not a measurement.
{"formula": "BaAg6Zn2", "space_group": "P4/mmm", "property": "Bader charges", "method": {"name": "r²SCAN, with Bader's analysis of the density", "program": "our DFT code", "known_error": "In our tests on over 100 crystals, our DFT code's and VASP's mean charges of an element differed by 0.01 e in the median, and by about 0.3 e at most, in perchlorates, where our DFT code's match a calculation with all the electrons."}, "notes": ["Sites are numbered by element in the order of the structure's list, and are given only where an element's atoms differ by 0.05 e or more.", "A Bader charge is not an oxidation state: in a salt it's usually smaller, and in an alloy it also counts how the atoms share the space.", "Our own script averages the atoms' charges, and gives any maximum of the density on a bond between two like atoms of a non-metal or metalloid to those atoms.", "Electrons between the atoms, as in an electride, count as an atom's unless the density has a maximum there."], "values": {"mean_charges_e": {"Ba": 1.28, "Ag": -0.18, "Zn": -0.09}, "charges_of_unlike_sites_e": {"Ag1": -0.03, "Ag2": -0.04, "Ag3": -0.26}, "mean_basin_volumes_Å3": {"Ba": 27.2, "Ag": 20.0, "Zn": 19.4}}, "structure": {"cell": {"a": 4.687, "c": 8.472}, "sites": [["Ba", "1a", 0, 0, 0], ["Ag", "1b", 0, 0, 0.5], ["Ag", "1d", 0.5, 0.5, 0.5], ["Ag", "4i", 0, 0.5, 0.312], ["Zn", "2h", 0.5, 0.5, 0.1575]], "relaxed_in": "r²SCAN", "starting_structure": "a calculated one from the Alexandria database"}, "ground_state": {"method": "r²SCAN", "program": "our DFT code", "energy_above_hull_meV_per_atom": 60, "magnetic_order": "none"}, "run_times": {"this_property": ["Our DFT code, r²SCAN single point with Bader charges (9 atoms, 486 k-points): 30 s on 4 vCPUs (AMD EPYC)."]}}